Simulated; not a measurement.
{"formula": "Rb3Li2TiF9", "space_group": "P-3m1", "property": "effective masses", "method": {"name": "r²SCAN without spin–orbit coupling or phonons, as the bare bands' conductivity masses, averaged over each edge's carriers at 300 K", "program": "The DFT code and BoltzTraP2 26.3.1"}, "notes": ["A carrier's mass is the harmonic mean over directions.", "The distance to the next band is the least at one k-point, among the states within 0.1 eV of the edge.", "Values are capped at 50 mₑ. A heavier mass is only rough, and the interpolation's noise can make it far too light.", "The remaining notes are on the crystal's structure and ground state.", "The gap of a halide in r²SCAN is typically 25 to 35% too narrow, by our tests."], "caution": "Some of these results are doubtful; see the notes after them.", "structure": {"cell": {"a": 5.876, "c": 7.453}, "sites": [["Rb", "1a", 0, 0, 0], ["Rb", "2d", "1/3", "2/3", 0.3094], ["Li", "2d", "1/3", "2/3", 0.9035], ["Ti", "1b", 0, 0, 0.5], ["F", "3e", 0.5, 0, 0], ["F", "6i", 0.1506, 0.8494, 0.6447]], "relaxed_in": "r²SCAN", "starting_structure": "a calculated one from the Alexandria database"}, "values": {"electron_mass_mₑ": 49, "electron_masses_by_direction_mₑ": {"in the ab plane": 33, "along c": "over 50"}, "electron_density_of_states_mass_mₑ": 45, "effective_density_of_conduction_states_at_300_K_per_cm3": 7.6e+21, "conduction_bottom_at": "Γ", "distance_to_the_next_conduction_band_eV": 0.0, "hole_mass_mₑ": 5.4, "hole_masses_by_direction_mₑ": {"in the ab plane": 3.6, "along c": "over 50"}, "hole_density_of_states_mass_mₑ": 9.8, "effective_density_of_valence_states_at_300_K_per_cm3": 7.7e+20, "valence_top_at": "A", "distance_to_the_next_valence_band_eV": 0.0}, "ground_state": {"method": "r²SCAN", "program": "dft", "energy_above_hull_meV_per_atom": 22, "magnetic_order": "none"}, "notes_on_the_results": {"notes": ["Electrons, whose edge lies at Γ: 33.4 mₑ in the ab plane and 1100 along c, with a harmonic mean of 49.4. Their density-of-states mass, with all bands and valleys, is 44.9 mₑ. At the edge's own wavevector, the next band lies 0.02 eV higher. Among the states within 0.1 eV of the edge, that vertical distance falls to zero.", "The valence band comes within 0.02 eV of its top at Γ too.", "Holes, whose edge lies at A: 3.63 mₑ in the ab plane and over 1500 along c, with a harmonic mean of 5.44. Their band comes within 0.02 eV of that edge at Γ, where the gap counts as direct. Their density-of-states mass, with all bands and valleys, is 9.82 mₑ. At the edge's own wavevector, the next band lies 0.04 eV lower. Among the states within 0.1 eV of the edge, that vertical distance falls to zero."], "on_the_method": {"known_error": "We have no test on bands as narrow as its electrons' and holes', whose masses depend strongly on the functional, and whose real carriers often hop as small polarons."}}, "run_times": {"this_property": ["r²SCAN single point with band energies, 2 runs (15 atoms, 48 k-points): 11 s (bands at 1 k-point) and 27 s (bands at 38 k-points) on 4 vCPUs (Intel Xeon).", "r²SCAN single point with band energies, 4 runs (15 atoms, 48 k-points): from 8 s (bands at 198 k-points) to 18 s (bands at 320 k-points) on 16 vCPUs (Intel Xeon), summing to 57 s.", "BoltzTraP2, band interpolation and Boltzmann transport (15 atoms, 7 bands, 429 irreducible k-points): 4 s on 4 vCPUs (AMD EPYC).", "Together these used 18 vCPU-minutes."]}}